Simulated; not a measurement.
{"formula": "Al2GeO5", "space_group": "P-1", "property": "point defect", "of": {"defect": "Ge on Al's site", "site": ["Al", "2i", 0.0446, 0.3177, 0.2971]}, "method": {"name": "r²SCAN supercell at one k-point, searched from several starting structures in PBEsol, corrected for its size, and set against HSE06's band edges", "program": "VASP 6.6.1, with our DFT code for the band edges and the permittivity, and pydefect 0.10.1 for the correction"}, "notes": ["The remaining notes are on the crystal's structure and ground state.", "The gap in r²SCAN is typically 20 to 30% too narrow, by our tests."], "caution": "Some of these results are doubtful; see the notes after them.", "structure": {"cell": {"a": 5.641, "b": 7.262, "c": 8.03, "alpha": 73.91, "beta": 89.86, "gamma": 78.86}, "sites": [["Al", "2i", 0.0446, 0.3177, 0.2971], ["Al", "2i", 0.1409, 0.9025, 0.3898], ["Al", "2i", 0.3392, 0.1078, 0.0885], ["Al", "2i", 0.4484, 0.7083, 0.6974], ["Ge", "2i", 0.2059, 0.7015, 0.066], ["Ge", "2i", 0.309, 0.2944, 0.6679], ["O", "2i", 0.048, 0.2918, 0.0597], ["O", "2i", 0.0583, 0.2833, 0.5475], ["O", "2i", 0.1367, 0.8826, 0.631], ["O", "2i", 0.1639, 0.8989, 0.159], ["O", "2i", 0.2519, 0.5117, 0.7326], ["O", "2i", 0.258, 0.4882, 0.2438], ["O", "2i", 0.3215, 0.1185, 0.3183], ["O", "2i", 0.3732, 0.1029, 0.8625], ["O", "2i", 0.4425, 0.7256, 0.4607], ["O", "2i", 0.4465, 0.7171, 0.9284]], "relaxed_in": "r²SCAN", "starting_structure": "a guess, made by putting other elements into another crystal's structure, and relaxing or resizing it with learned potentials"}, "values": {"host_band_gap_eV": 6.04, "stable_charges": null, "transition_levels": [{"charges": "+1/0", "above_valence_band_eV": null, "below_conduction_band_eV": null}, {"charges": "0/-1", "above_valence_band_eV": null, "below_conduction_band_eV": null}], "formation_energy_with_fermi_level_at_valence_band_top_eV": {"+1": -2.85, "0": null, "-1": 7.4}, "formation_energy_with_fermi_level_in_mid_gap_eV": 0.16, "growth_for_these_energies": {"favours_the_defect": "most", "chemical_potentials_from_elements_at_0_K_eV": {"Ge": 0.0, "Al": -4.23}, "in_equilibrium_with": ["elemental Ge", "solid GeO₂ from the Materials Project"]}, "opposite_growth": {"chemical_potentials_from_elements_at_0_K_eV": {"Ge": -3.35, "Al": -6.62}, "in_equilibrium_with": ["O₂ gas at 1000 K and 1 bar", "solid Al₂O₃ from the Materials Project"], "adds_to_formation_energy_eV": 0.96}, "unpaired_electrons": {"+1": 0, "0": 1, "-1": 0}}, "ground_state": {"method": "r²SCAN", "program": "our DFT code", "energy_above_hull_meV_per_atom": 0, "magnetic_order": "none"}, "notes_on_the_results": {"notes": ["Charges from +1 to −1 were calculated, in a supercell of 96 atoms whose images lie 9.8 Å apart. There, at one mean-value k-point, away from Γ, VASP relaxed 13 defect structures with PBEsol, and then, with r²SCAN, the best at each charge that the defect held. A relaxation stops, often at its first step in the second functional, once it is predicted to gain under 4 meV more in the first or 8 meV in the second, and that gain is counted. One that runs out of steps may have up to 50 meV left. The size correction (after Kumagai and Oba) uses a static permittivity of 8.0 to 9.1 by axis. Of three sites it is on the one that is lowest at a charge of +1, by 0.06 and 0.11 eV in PBEsol. Its other charges were started only there, and on another site its levels may differ. Of the four sites that Al has, only three were calculated.", "Aligned by the mean electrostatic potential, HSE06's valence-band top lies 0.91 eV below r²SCAN's, and its conduction-band bottom 0.26 eV above r²SCAN's, whose gap is 4.87 eV with the supercell's settings. Unless it is said below, a deep level stays put while those edges move, so its depth changes by that edge's shift.", "The charges' crossing (+1/−1) lies 5.13 eV above the valence-band top.", "At a charge of +1, it has 6 O at 1.85 to 1.95 Å, where Al had 6 O at 1.85 to 1.97 Å. At a charge of −1, it has 6 O at 2.10 to 2.24 Å, where Al had 6 O at 1.85 to 1.97 Å. At a charge of 0 the defect has the localised electron. 40% of its orbital is on one Ge, with 44% in all on five O nearby. The Ge's 6 bonds to O, of 1.85 to 1.95 Å, lengthen by between 0.09 and 0.18 Å.", "The following capture's numbers are only for information, and aren't settled, since the energy of one of its two charges isn't. At a charge of 0 the defect can capture a hole from the valence-band top, which frees 4.79 eV. The atoms then move, by 1.9 amu^½ Å in mass-weighted distance, and give 1.76 eV to phonons, so the emission peaks at 3.03 eV. Of that relaxation, 0.39 eV is the correction for the cell's size, mostly for the ions' polarisation beyond it. The motion and its forces are only those within the cell. By the forces that set off that motion, the phonons' mean energy is 71 meV, and so the Huang–Rhys factor is 25. That makes the band 0.83 eV wide at half its height in the cold, and 0.89 eV at 300 K. The two states' parabolas cross 1.3 eV up, which is the classical barrier to capture without light. Any error in HSE06's gap passes into these energies.", "At a charge of 0 the electron is loosely trapped. In our tests such ones came out up to 1.1 eV deeper than in HSE06, so that charge's energy and levels aren't settled.", "These numbers aren't settled, and are only for information. The charges that came out stable are +1, 0 and −1. With the Fermi level at the valence-band top, the formation energy came out at 1.93 eV at a charge of 0. A localised carrier's energy is from an orbital of the distorted cell without it, and moves with its band edge from r²SCAN to HSE06. Counted from the valence-band top, the runs put the level (+1/0) at 4.79 eV and the level (0/−1) at 5.46 eV.", "O₂ is taken as no richer than at 1000 K and 1 bar, and all else is at 0 K. With the Fermi level less than 2.85 eV above the valence-band top its energy is below zero, so it would form until it had pushed the Fermi level back.", "Only the nearest neighbours are listed, so longer bonds may be left out. HSE06 often makes so wide a gap too narrow, by a few tenths of an eV or, in the widest, by over 2 eV, so levels may lie further from one edge or both than is given, and one just inside the true gap may be missed. The edges' error also passes into the formation energies of charged states, and of those with a shallow or localised carrier."], "on_the_method": {"known_error": "This sort of defect wasn't checked systematically, but donors' levels deeper than 0.1 eV were 0.4 eV from measured ones on average, and anion vacancies' 0.6 eV; formation energies were 0.5 eV off for Schottky and Frenkel pairs, nearly all in halides, and a like calculation of neutral oxygen vacancies was 0.8 eV off."}}, "run_times": {"this_property": ["Our DFT code, r²SCAN single point (32 atoms, 36 k-points): 13 s on 16 vCPUs (Intel Xeon).", "Our DFT code, HSE06 single point with band energies (32 atoms, 18 k-points, bands at 1 k-point): 76 s on 16 vCPUs (Intel Xeon).", "Our DFT code, r²SCAN single point with band energies (32 atoms, 60 k-points, bands at 4 k-points): 10 s on 16 vCPUs (Intel Xeon).", "Our DFT code, r²SCAN DFPT Γ-point phonons, permittivity and Born charges with their ground state (32 atoms, 36 k-points, further k-points of its own for the field's response): 1.8 min on 16 vCPUs (AMD EPYC).", "pydefect, finite-size charge corrections, 19 runs: 2 to 3 s each on 4 vCPUs (Intel Xeon), summing to 43 s.", "Its runs, timed or not, include those on the perfect crystal, and any on an element, but not those behind its hull of competing phases."]}}